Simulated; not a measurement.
{"material": "monolayer PtSe₂ on Ti(10-10)", "family": "contacts to monolayer semiconductors", "design": {"channel": "PtSe2", "contact": "Ti", "face": "(10-10)"}, "method": "r²SCAN+rVV10 with PAW at 420 eV and 0.1 eV of Gaussian smearing relaxes one sheet on a slab at least 6.5 Å thick, from a structure that the learned potential PET-MAD has chosen and relaxed. A metal's values are the mean of two thicknesses. The free sheet's band edges are HSE06's, with spin–orbit shifts from r²SCAN in VASP.", "check_against_measurements": {"summary": "Against published spectra of 18 monolayers on clean conductors (such as those of Bruix et al.), hole barriers were 0.20 eV off (root mean square, and 0.64 at worst), and the change from one channel to another 0.13 eV off, while three monolayer transistors' electron barriers (Xing et al. and Liu et al.) were 0.16 to 0.63 eV under the calculated ones. The change from one contact to another is much less sure: in those spectra it was 0.23 eV off, no better than predicting no change (0.20), and in devices, mostly of thicker flakes that were calculated as one sheet, it was 0.34 eV off against 0.42, a gain that rests on one laboratory's series, with only 5 of 14 large calculated changes measured at half their size or more. One more measured contact gave no result, as its relaxation didn't settle. A later comparison, with one spectrum each of MoSSe, WSSe, PtTe₂, phosphorene, arsenene and PbI₂ (such as that of Sakano et al.), was worse: their hole barriers were 0.38 eV off (0.73 for phosphorene), and a change of channel 0.41 eV, against 0.73 for predicting none. Beyond those, only the dichalcogenides of Mo and W, PtSe₂, InSe and GaSe were compared. The other properties, the metallic compounds and most of the other contacts weren't.", "properties": {"electron barrier": {"bar": "missed, with an error of 0.23 eV in a change of contact in spectra, against 0.20 for predicting no change, though it met the bar in devices and, over all the spectra, for a change of channel", "least_change_taken_as_resolved": "0.45 eV"}, "hole barrier": {"bar": "missed, with an error of 0.23 eV in a change of contact in spectra, against 0.20 for predicting no change, though it met the bar in devices and, over all the spectra, for a change of channel", "least_change_taken_as_resolved": "0.45 eV"}}, "failed": {"a barrier's change between two contacts, against spectra": "an error in a change of 0.23 eV, against a bar of 0.40 and 0.20 for predicting no change, though it beat that against devices"}}, "no_result": "The atoms were still rearranging after 58 steps of relaxation.", "run_times": ["starting structure from the learned potential PET-MAD, 2 runs (80 to 94 atoms): 80 to 112 s each on 16 vCPUs (AMD EPYC, Intel Xeon).", "r²SCAN+rVV10 relaxation in our DFT code, 5 runs (80 to 94 atoms): 2,719 to 5,319 s each on 16 vCPUs (AMD EPYC, Intel Xeon).", "r²SCAN+rVV10 single point in our DFT code (94 atoms): 266 s on 60 vCPUs (AMD EPYC).", "r²SCAN+rVV10 single points on the whole and its two parts in our DFT code (94 atoms): 396 s on 16 vCPUs (AMD EPYC)."]}